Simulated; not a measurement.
{"formula": "Sc5MgAs6", "space_group": "C2/m", "property": "plasma frequency and Fermi velocity", "method": {"name": "r²SCAN", "program": "The DFT code and BoltzTraP2 26.3.1", "known_error": "In our tests on 28 metals, its plasma frequencies missed the measured ones by 13% in the median and were mostly too high, most of all in the magnets Fe and FeSn, at 1.7 and 2.6 times the measured."}, "notes": ["BoltzTraP2 interpolated the bands from 249 irreducible k-points. The sums over the Fermi surface are at 300 K, without spin–orbit coupling. The plasma frequency is Drude's, unscreened. All electrons are taken to have one mean free path λ, which isn't calculated. Correlations that make electrons heavier are left out."], "structure": {"cell": {"a": 6.718, "b": 11.649, "c": 6.719, "beta": 109.57}, "sites": [["Sc", "2a", 0, 0, 0], ["Sc", "4g", 0, 0.334, 0], ["Sc", "4h", 0, 0.1671, 0.5], ["Mg", "2d", 0, 0.5, 0.5], ["As", "4i", 0.2472, 0, 0.7523], ["As", "8j", 0.2477, 0.1683, 0.2489]], "relaxed_in": "r²SCAN", "starting_structure": "a calculated one from the Alexandria database"}, "values": {"plasma_frequency_eV": 2.91, "rms_fermi_velocity_1e5_m_per_s": 5.77, "resistivity_times_mean_free_path_1e-16_ohm_m2": 35.0, "lowest_plasma_frequency_eV": 2.87, "highest_plasma_frequency_eV": 2.95, "resistivity_times_mean_free_path_along_best_axis_1e-16_ohm_m2": 34.7, "resistivity_times_mean_free_path_along_worst_axis_1e-16_ohm_m2": 35.5}, "ground_state": {"method": "r²SCAN", "program": "dft", "energy_above_hull_meV_per_atom": 57, "magnetic_order": "none"}, "notes_on_the_results": {"notes": ["The plasma frequency is 2.95 eV at 3° from the normal to the bc plane, 2.92 along b and 2.87 at 3° from c, with a root mean square of 2.91. On their own k-mesh, these sums have 0.20 states per eV and atom at the Fermi level.", "The resistivity times λ is 34.7 × 10⁻¹⁶ Ω m² at 11° from the normal to the bc plane, 34.8 along b and 35.5 at 11° from c, with a harmonic mean of 35.0."]}, "run_times": {"this_property": ["r²SCAN single point with band energies, 3 runs (12 atoms, 192 k-points): from 15 s (bands at 94 k-points) to 23 s (bands at 320 k-points) on 16 vCPUs (AMD EPYC), summing to 57 s.", "BoltzTraP2, band interpolation and Boltzmann transport, 2 runs (12 atoms, 4 bands): 5 s (94 irreducible k-points) and 5 s (249 irreducible k-points) on 4 vCPUs (Intel Xeon).", "Together these used 16 vCPU-minutes."]}}